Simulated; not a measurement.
{"step": "SiF* → F* + Si*", "covered_by": "Si*, 12 in the cell, or 8.8 a nm²", "face": "C54-TiSi₂(111)", "about": "Part of a network of reactions for the thermal atomic layer deposition of TiSi2 on itself. The slab was cut from the crystal at rev-vdW-DF2's lattice (a = 4.805, b = 8.267, c = 8.541 Å), and is 6.9 Å thick, with its lowest 42% of atoms held and Si outermost. In rev-vdW-DF2 it had the lowest surface energy of 26 endings of 9 low-index faces that aren't polar, each in its smallest cell, at chemical potentials midway between those of the film's equilibria with its two neighbouring solids. In rev-vdW-DF2's tests of this slab with Cl, CO and an adatom, a finer k-mesh than the energies' moved an energy of adsorption by up to 0.01 eV (1.1%), a wider cell (where the site was the same) by 0.006 eV (0.5%), and more held layers by 0.04 eV (3.5%), where the percentages are of those energies' mean size. The film is taken to be this form of the crystal, though it may grow in another, or be amorphous.", "method": "Plane-wave PAW DFT in our DFT code. rev-vdW-DF2 made the structures and vibrations, from starts that learned potentials proposed, and r²SCAN+rVV10, optB88-vdW and RPBE are single points on those structures. optB88-vdW is close kin to rev-vdW-DF2, so their agreement shows little. RPBE has no dispersion, so it binds large fragments too weakly, to the slab and to each other. A star marks what is adsorbed. Energies are electronic, with no zero-point energy unless they say so. PET-MAD ran with D3 dispersion. The slab is Ti24Si48, with its lowest 30 atoms held, in a cell of 1.36 nm² by 22.5 Å, with a dipole correction. Its k-mesh is 2×2 shifted for structures and 3×3 for energies, which are extrapolated from a Gaussian smearing of 0.2 eV. Each energy had a search for lower electronic states. rev-vdW-DF2's also tested for a magnet, and the other methods have spin only where it found one. In a bond or a structure the slab's atoms are marked (s) and the layer's (l), and z is from the slab's highest atom under the layer alone. Atoms count as bonded within 1.22 times the sum of their covalent radii plus 0.1 Å, and hollows of different stacking aren't told apart. Wavenumbers are with the slab held still, so by the reduced mass the stretch of a bond to one of its atoms is too low, by up to about half where that atom is much the lighter. The layer is held still too, so the stretch of a heavy atom's bond to one of its light atoms can be several times too low. The layer serves as the surface. Its atoms stay near their places in the lowest arrangement found in which all touch the slab, and none of the slab's moves by over about 1.8 Å. Each energy is taken against that layer alone. Whatever the equation names is added to the whole layer. Whether such a layer would form, or last at a process's temperature, isn't tested here. Each reactant and product is at its lowest found, in a cell of its own with the whole layer.", "the_layer_alone_in_rev-vdW-DF2": {"copies_by_their_bonds": {"Si to 4 Si and 2 Ti": 6, "Si to 2 Si and 1 Ti": 6}, "contacts_of_bonding_length_between_copies": {"Si–Si": 12}, "it_rebuilds_the_face": "It moves atoms of the slab by up to about 1.2 Å."}, "search": "The learned potential PET-MAD began 18 scans and 40 guesses with the bonds half made, and refined the lowest. DFT tried 3 of its lowest paths, and a lower one may exist. Moves between sites are taken to be faster than the step.", "known_errors": ["Against 15 barriers of small molecules on Ru, Rh, Ir and NiAl, derived from measurements (three are those of functionals that match molecular beams, one of them RPBE), the mean absolute error was 0.41 eV (46% of the mean size) in rev-vdW-DF2, 0.50 (55%) in r²SCAN+rVV10, 0.35 (39%) in optB88-vdW and 0.16 (18%) in RPBE. On average rev-vdW-DF2 put the 7 from the gas 0.56 eV (77%) too low, the 5 splittings on the surface 0.29 eV (31%) too low and the 3 recombinations 0.28 eV (22%) too high. In rev-vdW-DF2, 29 differences between them of over 0.2 eV (0.87 on average) were 58% off, and 86% had the right sign. So rev-vdW-DF2 missed our pass mark (0.2 eV and 25%, with differences under 50% off and 85% right in sign). RPBE met it. Trends between faces are barely tested. No measured case had a halogen, a precursor or a large ligand, or was on Mo or a silicide.", "That check is of clean faces. Among spectators only two values were checked, water's binding among O on Ru and CO's barrier to burning among O on Rh (with 0.44 of a layer, against the measured 0.5), and the mean absolute error was 0.18 eV (20% of the mean size) in rev-vdW-DF2, 0.33 (37%) in r²SCAN+rVV10, 0.18 (21%) in optB88-vdW and 0.27 (30%) in RPBE. These are too few for a pass.", "A lower arrangement may exist. A fragment that is no step's reactant has seldom had such a start.", "Of 161 random states and tops on covered faces, a search twice as long from another seed found one lower by over 0.1 eV for 29 (18%), by 1.12 eV at most, and only a higher one for 25. It found one for 1 of the 2 that had none.", "In 14 random cases with no spin in the narrower cells, VASP's r²SCAN+rVV10 gave the saddles' heights over their two ends within 0.008 eV of this program's on average (1.0% of their mean size), and 0.04 eV at worst."], "outcome": "The top is a saddle that was converged on DFT's forces, with a negative curvature along its mode. DFT relaxations from its two sides gave the structures before and after it. Those could stop at 0.05 eV/Å, so either may be a shelf and no true minimum.", "top_above_the_reactants_eV": {"covered": {"rev-vdW-DF2": 1.02, "r²SCAN+rVV10": 1.22, "optB88-vdW": 1.01, "RPBE": 1.16, "range": "0.21 eV, 19% of their mean size (0.21 eV without RPBE)"}}, "top_above_the_products_eV": {"covered": {"rev-vdW-DF2": 0.91, "r²SCAN+rVV10": 1.05, "optB88-vdW": 0.88, "RPBE": 1.08, "range": "0.20 eV, 20% of their mean size (0.17 eV without RPBE)"}}, "reaction_energy_eV": {"covered": {"rev-vdW-DF2": 0.11, "r²SCAN+rVV10": 0.17, "optB88-vdW": 0.13, "RPBE": 0.07, "range": "0.10 eV, 83% of their mean size (0.06 eV without RPBE)", "signs": "agree"}, "clean": {"rev-vdW-DF2": 0.11, "r²SCAN+rVV10": 0.09, "optB88-vdW": 0.03, "RPBE": -0.05}}, "rates": {"about": "By transition-state theory, at kT/h over the highest in free energy of the top and the two sides, with no tunnelling, diffusion or count of equivalent paths. Where two fragments meet, a constant is per site, and is to be multiplied by both coverages. The adsorbate's atoms vibrate harmonically on a rigid slab, with imaginary modes and those under 50 cm⁻¹ raised to that, which understates the entropy of what is loosely bound. They leave out the layer's own vibrations and the entropy of its arrangements.", "°C": [200, 300, 400], "forward": {"rev-vdW-DF2_zero_point_change_to_the_top_eV": -0.04, "rev-vdW-DF2_prefactor_over_the_top_at_300_°C_per_s": "4.4e+12", "log10_rate_constant_per_s": {"rev-vdW-DF2": [2.1, 4.0, 5.3], "r²SCAN+rVV10": [0.0, 2.3, 3.8], "optB88-vdW": [2.2, 4.1, 5.4], "RPBE": [0.7, 2.8, 4.3], "range": [2.2, 1.8, 1.6], "range_without_RPBE": [2.2, 1.8, 1.6]}}, "backward": {"rev-vdW-DF2_zero_point_change_to_the_top_eV": -0.02, "rev-vdW-DF2_prefactor_over_the_top_at_300_°C_per_s": "3.2e+12", "log10_rate_constant_per_s": {"rev-vdW-DF2": [3.1, 4.7, 5.9], "r²SCAN+rVV10": [1.5, 3.5, 4.8], "optB88-vdW": [3.3, 5.0, 6.1], "RPBE": [1.2, 3.2, 4.6], "range": [2.1, 1.8, 1.5], "range_without_RPBE": [1.8, 1.5, 1.3]}}}, "in_rev-vdW-DF2": {"apart": {"SiF*": "Si to 4 Si and 1 Ti", "F*": "F to 1 Si", "Si*": "Si to 4 Si and 1 Ti"}, "along_the_path": {"before": {"eV_against_the_top_on_the_structures_mesh": -1.0, "parting_F1–Si2_Å": 1.62, "bonded": "Si to 4 Si and 1 Ti"}, "top": {"eV_against_the_top_on_the_structures_mesh": 0.0, "parting_F1–Si2_Å": 2.07, "bonded": "F to 1 Si; Si to 5 Si and 1 Ti"}, "after": {"eV_against_the_top_on_the_structures_mesh": -0.18, "parting_F1–Si2_Å": 2.87, "bonded": "F to 1 Si; Si to 4 Si"}}, "at_the_top": {"bonds_to_the_slab_Å": {"F1–Si(s)": [1.85], "Si2–Si(l)": [2.54, 2.62, 2.72], "Si2–Si(s)": [2.59, 2.71], "Si2–Ti(s)": [2.97]}, "own_bonds_Å": {"F1–Si2": 2.07}, "bader_charge_e": -0.57, "bader_charges_e": {"F1": -0.89, "Si2": 0.32}, "work_function_eV": {"the_layer_alone": 5.03, "with_it": 4.96}, "wavenumbers_cm-1": "145i 147 150 193 221 335"}}, "notes": ["The equation's Si* is a further atom on the whole layer, which is often bound more weakly than the layer's own, and its coverage isn't the layer's."], "doubts": ["Some of these results are doubtful; see the notes after them."], "notes_on_the_results": {"doubts": ["In rev-vdW-DF2 1 of 7 starts of SiF* on the clean face didn't stay as they were. The lowest of those moved an atom of the surface by 2.0 Å, 0.01 eV above the given state.", "Si* on the clean face moves an atom of the slab by 0.77 Å, so it doesn't simply lie on the face as that was cut.", "The clean face's top moves an atom of the slab by 0.94 Å, so it doesn't simply lie on the face as that was cut."]}, "run_times": ["a search for a fragment's layers with the learned potential PET-MAD (102 atoms): 2,171 s on 16 vCPUs (AMD EPYC).", "anneals by molecular dynamics, and relaxations with a learned potential, and not DFT (84 atoms): 143 s on one shared H100.", "relaxations with a learned potential, and not DFT (84 atoms): 1 s on one shared H100.", "rev-vdW-DF2 relaxation of a slab in our DFT code, 3 runs (84 atoms): 62 to 98 s each on 16 vCPUs (AMD EPYC, Intel Xeon).", "rev-vdW-DF2 single point on a slab in our DFT code, with a search for lower electronic states, 3 runs (84 to 86 atoms): 39 to 283 s each on 16 vCPUs (AMD EPYC, Intel Xeon).", "a search for a fragment's poses with the learned potential PET-MAD (86 atoms): 161 s on 16 vCPUs (AMD EPYC).", "a search for a step's saddles with the learned potential PET-MAD (86 atoms): 679 s on 16 vCPUs (Intel Xeon).", "rev-vdW-DF2 search for a saddle and its ends in our DFT code, with the learned potential PET-MAD choosing the steps (86 atoms): 799 s on 16 vCPUs (AMD EPYC).", "r²SCAN+rVV10 single point on a slab in our DFT code, with a search for lower electronic states, 2 runs (84 to 86 atoms): 87 to 120 s each on 16 vCPUs (AMD EPYC).", "optB88-vdW single point on a slab in our DFT code, with a search for lower electronic states, 2 runs (84 to 86 atoms): 29 to 49 s each on 16 vCPUs (AMD EPYC).", "RPBE single point on a slab in our DFT code, with a search for lower electronic states, 2 runs (84 to 86 atoms): 26 to 39 s each on 16 vCPUs (AMD EPYC).", "rev-vdW-DF2 force constants of an adsorbate by finite differences in our DFT code (86 atoms): 186 s on 16 vCPUs (AMD EPYC)."]}